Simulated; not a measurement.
{"fragment": "SiI3", "formula": "SiI3", "covered_by": "Si*, 14 in the cell, or 13.4 a nm²", "face": "δ-Ni₂Si(100)", "about": "Part of a network of reactions for the thermal atomic layer deposition of Ni2Si on itself. The slab was cut from the crystal at rev-vdW-DF2's lattice (a = 5.016, b = 3.715, c = 7.040 Å), and is 6.9 Å thick, with its lowest 44% of atoms held and Ni outermost. In rev-vdW-DF2 it had the lowest surface energy, by only 1 to 3%, of 57 endings of 9 low-index faces that aren't polar, each in its smallest cell, at chemical potentials midway between those of the film's equilibria with its two neighbouring solids. In rev-vdW-DF2's tests of this slab with Cl, CO and an adatom, a finer k-mesh than the energies' moved an energy of adsorption by up to 0.007 eV (0.5%), a wider cell (where the site was the same) by 0.009 eV (0.7%), and more held layers by 0.07 eV (5.0%), where the percentages are of those energies' mean size. The film is taken to be this form of the crystal, though it may grow in another, or be amorphous.", "method": "Plane-wave PAW DFT in our DFT code. rev-vdW-DF2 made the structures and vibrations, from starts that learned potentials proposed, and r²SCAN+rVV10, optB88-vdW and RPBE are single points on those structures. optB88-vdW is close kin to rev-vdW-DF2, so their agreement shows little. RPBE has no dispersion, so it binds large fragments too weakly, to the slab and to each other. A star marks what is adsorbed. Energies are electronic, with no zero-point energy unless they say so. PET-MAD ran with D3 dispersion. The slab is Ni48Si24, with its lowest 32 atoms held, in a cell of 1.05 nm² by 25 Å, with a dipole correction. Its k-mesh is 2×2 shifted for structures and 3×3 for energies, which are extrapolated from a Gaussian smearing of 0.2 eV. Each energy had a search for lower electronic states. rev-vdW-DF2's also tested for a magnet, and the other methods have spin only where it found one. In a bond or a structure the slab's atoms are marked (s) and the layer's (l), and z is from the slab's highest atom under the layer alone. Atoms count as bonded within 1.22 times the sum of their covalent radii plus 0.1 Å, and hollows of different stacking aren't told apart. Wavenumbers are with the slab held still, so by the reduced mass the stretch of a bond to one of its atoms is too low, by up to about half where that atom is much the lighter. The layer is held still too, so the stretch of a heavy atom's bond to one of its light atoms can be several times too low. The layer serves as the surface. Its atoms stay near their places in the lowest arrangement found in which all touch the slab, and none of the slab's moves by over about 1.8 Å. Each energy is taken against that layer alone. Whatever the equation names is added to the whole layer. Whether such a layer would form, or last at a process's temperature, isn't tested here.", "the_layer_alone_in_rev-vdW-DF2": {"copies_by_their_bonds": {"Si to 2 Ni": 4, "Si to 3 Ni and 2 Si": 4, "Si to 2 Ni and 1 Si": 2, "Si to 3 Ni and 1 Si": 2, "Si to 1 Ni": 2}, "contacts_of_bonding_length_between_copies": {"Si–Si": 18}}, "known_errors": ["Against 9 binding energies of H, O and small molecules on Ru, Rh and Ir, derived from measurements, the mean absolute error was 0.33 eV (29% of the mean size) in rev-vdW-DF2, 0.49 (43%) in r²SCAN+rVV10, 0.33 (29%) in optB88-vdW and 0.29 (25%) in RPBE. In rev-vdW-DF2, all of them were too strong. RPBE's error is mostly that of NH₃ and two alkanes, which it binds too weakly or not at all. In rev-vdW-DF2, 7 differences between them of over 0.2 eV (0.61 on average) were 25% off, and 100% had the right sign. So rev-vdW-DF2 missed our pass mark (0.2 eV and 25%, with differences under 50% off and 85% right in sign). Trends between faces are barely tested. No measured case had a halogen, a precursor or a large ligand, or was on Mo or a compound.", "That check is of clean faces. Among spectators only two values were checked, water's binding among O on Ru and CO's barrier to burning among O on Rh (with 0.44 of a layer, against the measured 0.5), and the mean absolute error was 0.18 eV (20% of the mean size) in rev-vdW-DF2, 0.33 (37%) in r²SCAN+rVV10, 0.18 (21%) in optB88-vdW and 0.27 (30%) in RPBE. These are too few for a pass.", "A lower arrangement may exist. A fragment that is no step's reactant has seldom had such a start.", "Of 161 random states and tops on covered faces, a search twice as long from another seed found one lower by over 0.1 eV for 29 (18%), by 1.12 eV at most, and only a higher one for 25. It found one for 1 of the 2 that had none.", "In 14 random cases with no spin in the narrower cells, VASP's r²SCAN+rVV10 gave the saddles' heights over their two ends within 0.008 eV of this program's on average (1.0% of their mean size), and 0.04 eV at worst."], "search": "The learned potential PET-MAD relaxed 112 starts, and then 64 changes to the lowest. Another learned potential relaxed the lowest again, with more starts. DFT relaxed 2 of the proposed structures.", "reaction": "3 HI(g) + SiH4(g) → SiI3* + 3.5 H2(g)", "its_energy_eV": {"covered": {"rev-vdW-DF2": -3.56, "r²SCAN+rVV10": -3.84, "optB88-vdW": -3.66, "RPBE": -2.27, "range": "1.57 eV, 47% of their mean size (0.28 eV without RPBE)", "signs": "agree"}, "clean": {"rev-vdW-DF2": -4.83, "r²SCAN+rVV10": -5.11, "optB88-vdW": -4.78, "RPBE": -3.34}}, "rise_from_the_clean_face_eV": {"rev-vdW-DF2": 1.27, "r²SCAN+rVV10": 1.27, "optB88-vdW": 1.12, "RPBE": 1.07, "range": "0.20 eV, 17% of their mean size (0.15 eV without RPBE)", "signs": "agree"}, "in_rev-vdW-DF2": {"bonded": "Si to 1 Si", "bonded_on_the_clean_face": "I to 1 Ni; Si to 2 Ni; I to 2 Ni", "bonds_to_the_slab_Å": {"Si2–Si(l)": [2.35]}, "own_bonds_Å": {"I1–Si2": 2.52, "Si2–I3": 2.48, "Si2–I4": 2.47}, "bader_charge_e": -0.22, "bader_charges_e": {"I1": -0.39, "Si2": 1.02, "I3": -0.41, "I4": -0.44}, "work_function_eV": {"the_layer_alone": 4.92, "with_it": 4.8}, "wavenumbers_cm-1": "10 15 25 42 46 55 74 76 126 325 361 372", "structure_Å": "I1 0.00 0.00 4.35; Si2 -2.33 0.72 3.69; I3 -2.44 3.13 4.28; I4 -3.99 -0.57 5.01; Si(l) -2.48 -0.01 1.46"}, "doubts": ["Some of these results are doubtful; see the notes after them."], "notes_on_the_results": {"doubts": ["SiI3* moves an atom of the slab or the layer by 0.77 Å, so it doesn't simply lie on the face as that was cut.", "In rev-vdW-DF2 2 of 4 starts of SiI3* on the clean face didn't stay as they were. The lowest of those became SiI2* + I*, 0.30 eV below the given state, which may be short-lived."]}, "run_times": ["a search for a fragment's layers with the learned potential PET-MAD (97 atoms): 3,870 s on 16 vCPUs (AMD EPYC).", "anneals by molecular dynamics, and relaxations with a learned potential, and not DFT (86 atoms): 100 s on one shared H100.", "relaxations with a learned potential, and not DFT, 2 runs (86 to 90 atoms): 1 to 19 s each on one shared H100.", "rev-vdW-DF2 relaxation of a slab in our DFT code, 7 runs (86 to 90 atoms): 56 to 168 s each on 16 vCPUs (AMD EPYC, Intel Xeon).", "rev-vdW-DF2 single point on a slab in our DFT code, with a search for lower electronic states, 4 runs (86 to 90 atoms): 45 to 895 s each on 16 vCPUs (AMD EPYC, Intel Xeon).", "a search for a fragment's poses with the learned potential PET-MAD (90 atoms): 480 s on 16 vCPUs (AMD EPYC).", "r²SCAN+rVV10 single point on a slab in our DFT code, with a search for lower electronic states, 2 runs (86 to 90 atoms): 115 to 350 s each on 16 vCPUs (AMD EPYC, Intel Xeon).", "optB88-vdW single point on a slab in our DFT code, with a search for lower electronic states, 2 runs (86 to 90 atoms): 53 to 66 s each on 16 vCPUs (AMD EPYC, Intel Xeon).", "RPBE single point on a slab in our DFT code, with a search for lower electronic states, 2 runs (86 to 90 atoms): 40 to 58 s each on 16 vCPUs (AMD EPYC).", "rev-vdW-DF2 force constants of an adsorbate by finite differences in our DFT code (90 atoms): 601 s on 16 vCPUs (Intel Xeon)."]}